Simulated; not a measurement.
{"formula": "La5Pd5Au2", "space_group": "C2/m", "property": "optical response and colour of a metal", "method": {"name": "r²SCAN", "program": "dft", "known_error": "In our tests on 21 metals, its reflectance near 633 nm missed the measured one by 4 percentage points in the median, but by 19 to 28 in copper, TiN and AuAl₂, and in an earlier test by 38 in VN."}, "notes": ["The spectrum is that of independent particles, without local fields or spin–orbit coupling. The free electrons' damping isn't calculated, but taken as 0.1 eV. The transitions between bands are smeared by 0.1 eV, and their lifetimes, which would smooth peaks and dips, are left out.", "A reflectance is a flat surface's at normal incidence, and the colour is that of its mirror reflection in daylight. They and ε are means over polarisations. The film is free-standing and has that mean ε, and the sunlight is AM1.5G. The sphere is far smaller than the wavelength, and a value for a range is a mean over photon energy. The dip is the lowest clear local minimum from 390 to 750 nm, and its place is only rough.", "r²SCAN misplaces the f levels of La, so the transitions from or to them are unreliable.", "The lowest plasmon is taken as the first energy at which ε₁ rises through zero with an ε₂ under 2, or under 5 if that zero is sharp. The strongest peak of energy loss can lie far higher. Over 8 eV ε₁ often grazes zero, so the plasmon can be many eV wide, and another zero could have counted. Its energy hasn't been tested against measurement."], "structure": {"cell": {"a": 15.85, "b": 4.143, "c": 11.399, "beta": 127.7}, "sites": [["La", "2a", 0, 0, 0], ["La", "4i", 0.0991, 0, 0.4198], ["La", "4i", 0.1975, 0, 0.8263], ["Pd", "2d", 0, 0.5, 0.5], ["Pd", "4i", 0.2818, 0, 0.3408], ["Pd", "4i", 0.4227, 0, 0.1355], ["Au", "4i", 0.3602, 0, 0.7434]], "relaxed_in": "r²SCAN", "starting_structure": "a calculated one from the Alexandria database"}, "values": {"unscreened_plasma_energy_of_free_electrons_eV": 2.79, "least_unscreened_plasma_energy_over_polarisations_eV": 2.34, "polarisation_of_plasmon_and_onset": "in the direction in which the crystal conducts best", "lowest_plasmon_eV": 10.73, "interband_onset_eV": null, "reflectance_percent": {"450 nm": 41, "550 nm": 46, "633 nm": 49, "650 nm": 50}, "permittivity_at_633_nm": {"ε1": -0.54, "ε2": 14}, "dip_in_reflectance": {"wavelength_nm": 470, "reflectance_percent": 40}, "interband_ε2": {"0.5 eV": 82, "0.75 eV": 45, "1 eV": 25, "1.25 eV": 20, "1.5 eV": 17, "2 eV": 14, "3 eV": 12, "5 eV": 7.1}, "plasmonic_quality_−ε1/ε2_at_633_nm": 0.04, "colour_CIELAB": {"L*": 73, "a*": 2, "b*": 6, "C*": 6}, "sunlight_absorbed_by_an_opaque_piece_percent": 46, "daylight_through_a_10_nm_film_percent": 35, "width_of_hyperbolic_range_eV": 0.0, "absorption_of_a_small_sphere_in_water_um2_per_um3": {"400 to 700 nm": 19, "700 to 1350 nm": 7.3}, "mean_interband_ε2_from_800_to_2500_nm": 33}, "ground_state": {"method": "r²SCAN", "program": "dft", "energy_above_hull_meV_per_atom": 47, "magnetic_order": "none"}, "notes_on_the_results": {"notes": ["The free electrons' plasma energy is 2.79 eV (3.1 along b, 2.9 at 8° from a and 2.3 nearly perpendicular to the ab plane). The plasmon is given for light polarised in the direction in which the crystal conducts best. That polarisation's ε₁ first rises through zero at 2.02 eV, but with an ε₂ of 13 that is too damped to count as a plasmon. The lowest zero that is sharp, or has little loss, is the plasmon at 10.73 eV.", "For light polarised in the direction in which the crystal conducts best, the ε₂ of the transitions between bands is already over 1 at 0.3 eV, the lowest energy that is looked at, so no onset is given. A clear window, in which it stays under 1 just above the plasmon, is looked for only where the plasmon lies under 5 eV.", "At 633 nm, by axis, ε is −2.8 + 14i at 10° from a, −0.52 + 13i along b and 1.7 + 16i at 28° from c. Depending on the polarisation, the reflectance runs from 48 to 52%, a contrast of 4 points.", "The absorption of a small sphere of it in water has no strong, clear peak between 0.5 and 5 eV, but rises to 73 μm² per μm³ by 5 eV. The sphere's plasmon needs ε₁ near −3.5 and a small ε₂.", "From 1.43 eV to 2.54 eV, ε₁ is negative for one polarisation and positive for another, and that is the widest of several such stretches. But to count as hyperbolic it has to be larger in size than ε₂ in both, and no such range is 0.05 eV wide. Within that stretch it comes nearest at 1.76 eV, where ε is −4.1 + 16i at 11° from a and 2.4 + 16i at 27° from c."]}, "run_times": {"this_property": ["r²SCAN single point with independent-particle optics (12 atoms, 240 k-points, 262 bands, k·p interpolation between the k-points): 1.9 min on 16 vCPUs (AMD EPYC)."]}}